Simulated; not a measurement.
{"formula": "SrMg3Sn2", "space_group": "C2/m", "property": "band gap", "method": {"name": "HSE06, without phonons or spin–orbit coupling", "program": "dft", "known_error": "In our tests HSE06 closed several narrow gaps, of up to 0.3 eV, and an optical one of 0.75 eV. A zero can also be false where the real crystal has a lower symmetry."}, "structure": {"cell": {"a": 18.131, "b": 4.645, "c": 8.779, "beta": 116.81}, "sites": [["Sr", "4i", 0.1422, 0, 0.0571], ["Mg", "4i", 0.0468, 0, 0.3879], ["Mg", "4i", 0.3161, 0, 0.5473], ["Mg", "4i", 0.4058, 0, 0.3304], ["Sn", "4i", 0.2051, 0, 0.7046], ["Sn", "4i", 0.4863, 0, 0.8231]], "relaxed_in": "r²SCAN", "starting_structure": "a calculated one from the Alexandria database"}, "values": {"band_gap_eV": 0.0, "band_gap_with_spin_orbit_eV": null}, "ground_state": {"method": "r²SCAN", "program": "dft", "energy_above_hull_meV_per_atom": 51, "band_gap_eV": 0.0, "band_gap_with_spin_orbit_eV": 0.0, "magnetic_order": "none"}, "notes_on_the_results": {"notes": ["HSE06 with spin–orbit coupling wasn't run, since so plain a metal would have no gap with it either.", "The remaining notes are on the crystal's structure and ground state.", "Another structure of this formula, one from Alexandria in space group C2/m too but with its atoms arranged differently, lies 16 meV per atom below the crystal."]}, "run_times": {"this_property": ["HSE06 single point with band energies (12 atoms, 48 k-points, bands at 13 k-points): 34 s on 16 vCPUs (Intel Xeon)."]}}